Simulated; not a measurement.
{"formula": "LiMnVO4", "space_group": "Cmcm", "property": "orbital make-up of the electronic states", "method": {"name": "r²SCAN+U (U = 1.7 eV on Mn and 1 eV on V), with Löwdin's projections of the states", "program": "our DFT code", "known_error": "In our tests on eleven compounds of Cr to Ni, VASP's U, which acts on other orbitals than our DFT code's, gave the d states 1 to 9 points more of the valence edge, in one made the lowest empty state another band's, and moved the d states' centre up by up to 0.4 eV and the anion's p down by up to 0.6 in the five where those were compared, while another choice of orbitals often changes a share by 10 to 60% of itself."}, "notes": ["Our DFT code projects the states on free atoms' orbitals, made orthogonal by Löwdin's method, and our own script averages over energy, so counts and shares are approximate.", "A shell's centre is the mean energy of the middle 80% of its filled states, over all its element's atoms, and its marks are the means around their 10% and 90% points. Its count includes its share of the bonds, so a formally empty shell has one too.", "What a shell has below the lowest energy that is counted, as in the 2s bands of N, O and F, is left out, so its count can be short.", "Energies are from the valence-band top, and states are counted down to −12 eV. A shell may have gaps between its marks, so its centre is a mean and needn't be a level. Weight in a distant band can pull a mark far out, and the centre too.", "The U lowers the filled states of the shell that it acts on and raises the empty ones, so these figures depend on its size.", "The shares of the highest filled and the lowest empty state are means over any states that are degenerate with them. Those within 0.3 eV can differ, since a flatter band nearby can outweigh that state.", "The rest of the states lies in shells that aren't named, such as most elements' outer s, or in no orbital, as between the atoms. Most metals' empty p shells aren't projected on, so their neighbours' counts and shares take in part of that weight.", "The remaining notes are on the crystal's structure and ground state.", "In our tests on oxides of divalent Mn or Ni, the gap in r²SCAN with a U was mostly too narrow, by up to 1.8 eV.", "r²SCAN+U can choose the wrong magnetic order, or give one to a crystal that really has none."], "structure": {"cell": {"a": 5.781, "b": 8.685, "c": 6.302}, "sites": [["Li", "4c", 0, 0.3383, 0.25], ["Mn", "4a", 0, 0, 0], ["V", "4c", 0, 0.6442, 0.25], ["O", "8f", 0, 0.2445, 0.5296], ["O", "8g", 0.2372, 0.5195, 0.25]], "relaxed_in": "r²SCAN+U (U = 1.7 eV on Mn and 1 eV on V)", "starting_structure": "a measured one from the Crystallography Open Database"}, "values": {"filled_shells": {"Mn 3d": {"electrons_per_atom": 5.1, "centre_eV": -2.31, "lower_mark_eV": -5.0, "upper_mark_eV": -0.2}, "V 3d": {"electrons_per_atom": 2.9, "centre_eV": -4.39, "lower_mark_eV": -5.4, "upper_mark_eV": -2.1}, "O 2p": {"electrons_per_atom": 5.0, "centre_eV": -3.57, "lower_mark_eV": -5.2, "upper_mark_eV": -1.8}}, "shares_within_0.3_eV_of_the_valence_band_top_percent": {"Mn 3d": 52, "O 2p": 37, "V 3d": 7, "the rest": 4}, "shares_within_0.3_eV_of_the_conduction_band_bottom_percent": {"V 3d": 69, "O 2p": 23, "Mn 3d": 3, "the rest": 5}, "shares_of_the_highest_filled_state_percent": {"Mn 3d": 53, "O 2p": 40, "V 3d": 3, "the rest": 4}, "shares_of_the_lowest_empty_state_percent": {"V 3d": 72, "O 2p": 21, "the rest": 6}}, "ground_state": {"method": "r²SCAN+U", "program": "our DFT code", "energy_above_hull_meV_per_atom": 0, "magnetic_order": "antiferromagnetic"}, "run_times": {"this_property": ["Our DFT code, r²SCAN+U single point with density of states (28 atoms, 60 k-points, 630-point k-mesh for the density of states, spin-polarised): 69 s on 16 vCPUs (AMD EPYC)."]}}